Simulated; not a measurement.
{"formula": "ZnO", "crystal": "ZnO", "space_group": "P6_3mc", "property": "how much a point defect lowers the lattice thermal conductivity", "of": {"defect": "N on O's site", "site": "2b (0.3333, 0.6667, 0.3793)", "charge": 1, "unpaired_electrons": 2, "guest's_distance_from_that_site_in_r²SCAN_Å": 0.02, "masses_amu": {"N": 14.0, "O": 16.0}, "1e20_per_cm3_as_percent_of_the_atoms": 0.12}, "series": ["Defects on O's site in ZnO, at a charge of +1, as scatterers of heat", "N on O's site in ZnO, at each charge, as a scatterer of heat", "N on O's site in different crystals, at a charge of +1, as a scatterer of heat"], "method": {"programs": "VASP 6.6.1 for the forces, phono3py 4.13 for three-phonon scattering and the Boltzmann equation, FourPhonon 1.3 for four-phonon scattering, and our own scripts for the sum over the three lowest branches, isotope scattering (by Tamura's formula), relaxations, force constants and T-matrix", "steps": ["The defect's spin and starting structure were taken from a separate search of ours in VASP, among several structures. By that search's energies in r²SCAN, set against HSE06's band edges, this is its stable charge for Fermi levels from 0 to 0.81 eV above the valence-band top, in a gap of 2.54 eV.", "It was relaxed in r²SCAN in supercells of 72 and 192 sites, and from r²SCAN's structure in HSE06 and in PBEsol in 72, each at that method's own lattice constants, in a uniform background charge, with its spin held. Since one k-point can distort a defect in the small supercell, r²SCAN relaxed it there with 3 symmetric ones, and the force that one alone then leaves was taken out of the other two methods' relaxations. Its distances and stretching constants are given for the large supercell in r²SCAN, and for the small one in the other two. ", "In each of those, force constants were calculated for the guest and its first neighbours, and for any far-moved or spin-bearing atoms and their neighbours, by moves of ±0.02 Å, with symmetry used for equivalent atoms. In r²SCAN's small supercell that was done for the nearest 18 atoms, out to about the second neighbours, and every method takes the outer ones' part from there. HSE06 and PBEsol take the change from the small supercell to the large one from r²SCAN. Further out, to about 9 Å, the change in the force constants comes from the defect's strain and the pure crystal's third-order constants.", "Each phonon's rate of scattering is the T-matrix's, which holds to all orders for one defect in an endless crystal (after Mingo and others, 2010). It's averaged over the defect's orientations, multiplied by the concentration, and added to the phonon's other rates. A rate that is given for a frequency is a weighted mean over the phonons within about 12% of it, each scaled to it as the fourth power (or within about 20% and as the square, for the pure crystal's). So near a sharp resonance it can be far from the rate at that very frequency. Mass and bonds interfere, so their separate parts don't add up to the whole. A resonance here is a frequency at which one scattering channel's phase shift rises through an odd multiple of π/2, where that channel scatters as strongly as it can. It may be sharp or very broad, and is counted only if the shift goes on by at least 0.1π before it falls back. The shifts are found with the crystal's spectrum smoothed over about 0.2% of its highest frequency, so a resonance that needs a sharper feature of that spectrum, such as a flat band's edge, isn't counted. In 200 tests on coarser grids of frequencies and wavevectors, 96% gave the same result within 3%. In the others the lowest resonance moved by up to 60%, or was found on only one grid.", "The pure crystal was relaxed in each method, at 0 K and with no thermal expansion. HSE06's was relaxed in r²SCAN with the hybrid's change in the forces and stress added, as found in a supercell of 72 atoms.", "Its harmonic force constants come from moving each atom by ±0.02 Å, in r²SCAN in a supercell of 192 atoms. HSE06's and PBEsol's are those, plus the method's own difference from r²SCAN in 72 atoms. Each supercell has one k-point, away from Γ, and a cutoff of 420 eV. The dipoles' long-range part has VASP's Born charges in PBEsol, and the electronic permittivity in r²SCAN from our DFT code. It's multiplied by 1.09 in HSE06 and 0.88 in PBEsol, as fitted to their distant force constants.", "Its third- and fourth-order constants were fitted to the forces in small, randomly shaken supercells, in r²SCAN and in PBEsol. HSE06 has no fit of its own. It takes r²SCAN's, with the third order multiplied by 0.94, the ratio of the two methods' cubic forces in one shaken supercell.", "The conductivity is the lattice's alone, with three-phonon, four-phonon and natural isotope scattering, and is a mean over directions unless one is named. Relaxation times were summed over a mesh of 10,625 wavevectors, except in the three lowest branches, which our own script summed over 6,000 distinct ones that crowd towards Γ. There the three- and four-phonon rates are interpolated, with the three-phonon ones near Γ calculated on meshes two and four times as fine. For longer waves than were calculated, both are taken to fall as the square of the frequency. What the full solution of the Boltzmann equation adds to the relaxation times' result was taken from a mesh of 2,025 wavevectors, and the tunnelling between branches was added."], "known_error": "This method missed our pass mark against measurements at 300 K. For 11 impurities that give few free carriers, r²SCAN's added thermal resistivity is typically off by a factor of 1.6, either way, where the mark was 1.5. The worst three are off by 2.5 to 3, and the conductivity itself typically by 22%. Of 21 pairs of their samples that differ clearly, 15 are in the right order. A twelfth impurity gave no result. No oxide is in that check. It's much worse for dopants that give free carriers. For five in Si, 3C-SiC and GaN, the measured added resistivity is typically four times r²SCAN's, and can be far more, probably because the carriers' own scattering is left out. So these values aren't those of a crystal with that many free carriers. The change in the force constants is cut off beyond the nearest atoms, in every method alike. Against r²SCAN's own forces for a frozen sound wave, on ten dopants, that put the bonds' part of the scattering off by about 10% in the middle of the acoustic band, and by a typical factor of 1.5 (2.7 at worst) at the lowest frequencies tested, either way. Against published calculations of 12 defects, r²SCAN's added resistivity is within 40% for nine. For three shallow dopants it's about two to four times smaller than theirs, which we haven't explained."}, "results": {"r²SCAN": {"mean_conductivity_at_300_K_without_free_carriers_W_per_m_K": {"pure": 45.6, "1e17 per cm³": 45.6, "1e18 per cm³": 45.3, "1e19 per cm³": 43.2, "1e20 per cm³": 32.0, "1e21 per cm³": 12.9}, "defects_per_cm3_that_lower_it_by": {"a tenth": 2.1e+19, "half": 2.9e+20}, "with_1e20_defects_per_cm3": {"fall_at_300_K_percent": 30, "added_thermal_resistivity_at_300_K_m_K_per_kW": 9.3, "conductivity_at_300_K_with_part_of_the_scattering_W_per_m_K": {"the change of mass alone": 45.6, "the change of the bonds alone": 32.0}, "other_conductivities_W_per_m_K": {"across c, at 300 K": {"pure": 44.1, "with_defects": 30.2}, "along c, at 300 K": {"pure": 48.6, "with_defects": 35.5}, "at 200 K": {"pure": 77.9, "with_defects": 45.8}, "at 400 K": {"pure": 31.5, "with_defects": 24.2}, "at 600 K": {"pure": 18.9, "with_defects": 15.9}, "with boundaries that limit free paths to 20 nm, at 300 K": {"pure": 11.0, "with_defects": 9.66}, "with boundaries that limit free paths to 100 nm, at 300 K": {"pure": 22.2, "with_defects": 17.3}, "with boundaries that limit free paths to 1000 nm, at 300 K": {"pure": 36.3, "with_defects": 25.6}}, "below_which_half_of_the_heat_is_carried_by_relaxation_times_at_300_K": {"frequency_THz": {"pure": 2.4}, "free_path_nm": {"pure": 98}}, "mean_scattering_rates_of_phonons_at_300_K_per_ns": {"1.5 THz": {"by_the_defects": 10, "by_their_mass_alone": 0.00073, "by_their_bonds_alone": 10, "in_the_pure_crystal": 14}, "2 THz": {"by_the_defects": 40, "by_their_mass_alone": 0.0022, "by_their_bonds_alone": 40, "in_the_pure_crystal": 22}, "3 THz": {"by_the_defects": 39, "by_their_mass_alone": 0.018, "by_their_bonds_alone": 39, "in_the_pure_crystal": 72}, "4 THz": {"by_the_defects": 29, "by_their_mass_alone": 0.016, "by_their_bonds_alone": 29, "in_the_pure_crystal": 120}}}, "lowest_resonance": "none up to 5.8 THz, below which over 90% of the pure crystal's heat is carried", "the_guest's_neighbours": [{"to": "1 Zn", "distance_Å": 1.95, "stretching_constant_eV_per_Å2": 7.0}, {"to": "1 Zn", "distance_Å": 1.97, "stretching_constant_eV_per_Å2": 5.1}, {"to": "1 Zn", "distance_Å": 1.98, "stretching_constant_eV_per_Å2": 4.1}, {"to": "1 Zn", "distance_Å": 1.99, "stretching_constant_eV_per_Å2": 3.0}], "O's_neighbours_in_the_pure_crystal": [{"to": "3 Zn", "distance_Å": 1.97, "stretching_constant_eV_per_Å2": 6.0}, {"to": "1 Zn", "distance_Å": 1.98, "stretching_constant_eV_per_Å2": 5.6}], "principal_stiffnesses_against_moving_that_atom_alone_eV_per_Å2": {"N": [8.7, 10.8, 13.0], "O in the pure crystal": [12.5, 13.2, 13.2]}}, "HSE06": {"mean_conductivity_at_300_K_without_free_carriers_W_per_m_K": {"pure": 51.5, "1e17 per cm³": 51.4, "1e18 per cm³": 50.4, "1e19 per cm³": 43.0, "1e20 per cm³": 23.4, "1e21 per cm³": 7.27}, "defects_per_cm3_that_lower_it_by": {"a tenth": 5.2e+18, "half": 7.7e+19}, "with_1e20_defects_per_cm3": {"fall_at_300_K_percent": 55, "added_thermal_resistivity_at_300_K_m_K_per_kW": 23, "conductivity_at_300_K_with_part_of_the_scattering_W_per_m_K": {"the change of mass alone": 51.5, "the change of the bonds alone": 23.3}, "other_conductivities_W_per_m_K": {"across c, at 300 K": {"pure": 50.4, "with_defects": 22.3}, "along c, at 300 K": {"pure": 53.7, "with_defects": 25.5}, "at 200 K": {"pure": 88.8, "with_defects": 30.5}, "at 400 K": {"pure": 35.4, "with_defects": 18.9}, "at 600 K": {"pure": 21.1, "with_defects": 13.5}, "with boundaries that limit free paths to 20 nm, at 300 K": {"pure": 11.0, "with_defects": 8.7}, "with boundaries that limit free paths to 100 nm, at 300 K": {"pure": 22.6, "with_defects": 14.0}, "with boundaries that limit free paths to 1000 nm, at 300 K": {"pure": 39.1, "with_defects": 18.6}}, "below_which_half_of_the_heat_is_carried_by_relaxation_times_at_300_K": {"frequency_THz": {"pure": 2.3}, "free_path_nm": {"pure": 140}}, "mean_scattering_rates_of_phonons_at_300_K_per_ns": {"1.5 THz": {"by_the_defects": 80, "by_their_mass_alone": 0.00064, "by_their_bonds_alone": 80, "in_the_pure_crystal": 11}, "2 THz": {"by_the_defects": 81, "by_their_mass_alone": 0.0019, "by_their_bonds_alone": 81, "in_the_pure_crystal": 18}, "3 THz": {"by_the_defects": 76, "by_their_mass_alone": 0.014, "by_their_bonds_alone": 77, "in_the_pure_crystal": 66}, "4 THz": {"by_the_defects": 53, "by_their_mass_alone": 0.015, "by_their_bonds_alone": 53, "in_the_pure_crystal": 130}}}, "lowest_resonance": {"frequency_THz": 1.9}, "the_guest's_neighbours": [{"to": "2 Zn", "distance_Å": 2.02, "stretching_constant_eV_per_Å2": 3.3}, {"to": "1 Zn", "distance_Å": 2.11, "stretching_constant_eV_per_Å2": 1.1}, {"to": "1 Zn", "distance_Å": 2.35, "stretching_constant_eV_per_Å2": -0.8}], "O's_neighbours_in_the_pure_crystal": [{"to": "3 Zn", "distance_Å": 1.98, "stretching_constant_eV_per_Å2": 5.6}, {"to": "1 Zn", "distance_Å": 1.99}], "principal_stiffnesses_against_moving_that_atom_alone_eV_per_Å2": {"N": [4.7, 5.1, 8.2], "O in the pure crystal": [12.5, 13.2, 13.2]}}, "PBEsol": {"mean_conductivity_at_300_K_without_free_carriers_W_per_m_K": {"pure": 44.0, "1e17 per cm³": 43.9, "1e18 per cm³": 43.8, "1e19 per cm³": 42.1, "1e20 per cm³": 32.2, "1e21 per cm³": 14.1}, "defects_per_cm3_that_lower_it_by": {"a tenth": 2.6e+19, "half": 3.6e+20}, "with_1e20_defects_per_cm3": {"fall_at_300_K_percent": 27, "added_thermal_resistivity_at_300_K_m_K_per_kW": 8.3, "conductivity_at_300_K_with_part_of_the_scattering_W_per_m_K": {"the change of mass alone": 43.9, "the change of the bonds alone": 32.3}, "other_conductivities_W_per_m_K": {"across c, at 300 K": {"pure": 42.8, "with_defects": 31.3}, "along c, at 300 K": {"pure": 46.3, "with_defects": 34.1}, "at 200 K": {"pure": 75.2, "with_defects": 47.2}, "at 400 K": {"pure": 30.4, "with_defects": 24.2}, "at 600 K": {"pure": 17.9, "with_defects": 15.6}, "with boundaries that limit free paths to 20 nm, at 300 K": {"pure": 10.4, "with_defects": 9.05}, "with boundaries that limit free paths to 100 nm, at 300 K": {"pure": 20.8, "with_defects": 16.4}, "with boundaries that limit free paths to 1000 nm, at 300 K": {"pure": 34.5, "with_defects": 25.2}}, "below_which_half_of_the_heat_is_carried_by_relaxation_times_at_300_K": {"frequency_THz": {"pure": 2.2}, "free_path_nm": {"pure": 110}}, "mean_scattering_rates_of_phonons_at_300_K_per_ns": {"1.5 THz": {"by_the_defects": 6.2, "by_their_mass_alone": 0.00077, "by_their_bonds_alone": 6.2, "in_the_pure_crystal": 13}, "2 THz": {"by_the_defects": 23, "by_their_mass_alone": 0.0024, "by_their_bonds_alone": 23, "in_the_pure_crystal": 22}, "3 THz": {"by_the_defects": 44, "by_their_mass_alone": 0.019, "by_their_bonds_alone": 44, "in_the_pure_crystal": 77}, "4 THz": {"by_the_defects": 40, "by_their_mass_alone": 0.015, "by_their_bonds_alone": 39, "in_the_pure_crystal": 120}}}, "lowest_resonance": "none up to 5.6 THz, below which over 90% of the pure crystal's heat is carried", "the_guest's_neighbours": [{"to": "3 Zn"}, {"to": "1 Zn"}], "O's_neighbours_in_the_pure_crystal": [{"to": "4 Zn", "distance_Å": 1.97, "stretching_constant_eV_per_Å2": 5.6}], "principal_stiffnesses_against_moving_that_atom_alone_eV_per_Å2": {"N": [11.2, 13.3, 14.0], "O in the pure crystal": [12.1, 12.6, 12.6]}}}, "structure": {"host": {"cell_in_Å": {"r²SCAN": {"a": 3.241, "c": 5.22}, "HSE06": {"a": 3.255, "c": 5.244}, "PBEsol": {"a": 3.236, "c": 5.225}}, "sites_in_r²SCAN": [["Zn", "2b", 0.3333, 0.6667, -0.0003], ["O", "2b", 0.3333, 0.6667, 0.3793]], "starting_structure": "a measured one from the Crystallography Open Database"}, "the_guest's_place_in_r²SCAN_as_fractions_of_the_cell": [0.332, 0.671, 0.381], "nearby_atoms_in_r²SCAN_in_Å_from_the_guest_with_x_along_a_and_y_in_the_plane_of_a_and_b": [["N", 0.0, 0.0, 0.0], ["Zn", -0.01, 1.84, 0.65], ["Zn", -1.62, -0.92, 0.62], ["Zn", 1.64, -0.95, 0.57], ["Zn", 0.04, -0.06, -1.99], ["O", 1.61, -0.93, 2.55], ["O", 0.01, 1.81, -2.59], ["O", -1.62, -0.94, 2.59], ["O", -1.6, -0.95, -2.61], ["O", 1.61, 2.79, 0.01], ["O", 0.0, 1.89, 2.62], ["O", -1.62, -2.8, 0.0], ["Zn", 0.0, 0.01, 3.24], ["O", -1.61, 2.81, 0.0], ["O", -3.24, -0.01, -0.01], ["O", 1.65, -0.97, -2.64], ["O", 1.64, -2.82, -0.02], ["O", 3.26, -0.01, -0.02]]}, "notes": {"on all the methods": ["These values are for this defect alone, spread at random, with no clusters or precipitates. The higher concentrations may be far more than the crystal can dissolve.", "A charged defect comes with free carriers or with other defects that balance its charge, and their own scattering is left out, as is any heat that carriers conduct. For a shallow dopant, the free carriers can scatter more than the dopant does.", "The charge's pull on the ions is included only within the supercell. In 16 tests in r²SCAN, carrying it on to 11 Å by Coulomb's law typically raised the added resistivity by about 10% (from −4 to +21%), so it's probably a little low here, unless other charges screen that pull. The rates at the lowest frequencies typically rose by half, and at most nearly threefold, while some others fell. In 56 more tests it moved the lowest resonance by over 10% in about a tenth, and at most by a factor of two.", "Scattering by the defect's spin, or by its hopping between equivalent distortions, is left out.", "Spin–orbit coupling is left out.", "In r²SCAN, the added resistivity at 1e20 per cm³ changes by 3.7% without the finest mesh of wavevectors, by relaxation times, and by 5.3% if the second neighbours' own force constants come from the strain alone.", "In the small supercell, one k-point leaves a force of up to 0.16 eV/Å in r²SCAN on the structure that was relaxed with several. So the defect feels its periodic images strongly there, and the other methods' differences from r²SCAN are less sure.", "The pure crystal's own force constants and scattering rates were calculated once beforehand, in 715 core-hours, which the runs below leave out.", "VASP prints its BRMIX warning once in a charged cell's first, rough run, since that starts from neutral atoms' density. That one is harmless."], "on r²SCAN": ["Its highest filled level lies only 0.12 eV below the lowest empty one of that spin. The force constants are sensitive to that gap, and phonons may also scatter by exciting the electrons, which is left out."], "on PBEsol": ["Its highest filled level lies only 0.17 eV below the lowest empty one of that spin. The force constants are sensitive to that gap, and phonons may also scatter by exciting the electrons, which is left out."]}, "run_times": ["r²SCAN relaxation in VASP, 7 runs (72 to 192 atoms): 1,108 to 8,179 s each on 32 vCPUs (AMD EPYC).", "r²SCAN relaxation in VASP (72 atoms): 338 s on 16 vCPUs (AMD EPYC).", "r²SCAN force constants in VASP, 18 runs (72 atoms): 1,287 to 3,343 s each on 16 vCPUs (AMD EPYC, Intel Xeon).", "the change in the force constants, and the supercell's stability, 8 runs: 1 to 2 s each on 4 vCPUs (AMD EPYC, Intel Xeon).", "r²SCAN force constants in VASP, 5 runs (192 atoms): 7,880 to 16,650 s each on 32 vCPUs (AMD EPYC, Intel Xeon).", "the T-matrix, and the Boltzmann equation in phono3py, 3 runs: 181 to 214 s each on 16 vCPUs (Intel Xeon).", "the scattering's phase shifts, for any resonances, 3 runs: 68 to 84 s each on 16 vCPUs (Intel Xeon).", "HSE06 relaxation in VASP, 3 runs (72 atoms): 1,621 to 3,715 s each on 32 vCPUs (AMD EPYC).", "HSE06 single point, with the orbitals' phases, in VASP (72 atoms): 799 s on 32 vCPUs (AMD EPYC).", "HSE06 force constants in VASP, 5 runs (72 atoms): 3,254 to 5,511 s each on 32 vCPUs (AMD EPYC, Intel Xeon).", "PBEsol relaxation in VASP (72 atoms): 993 s on 16 vCPUs (AMD EPYC).", "PBEsol force constants in VASP, 2 runs (72 atoms): 842 to 3,287 s each on 16 vCPUs (AMD EPYC, Intel Xeon)."]}